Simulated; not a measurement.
{"formula": "Rb3LiCa2F9", "space_group": "P-3m1", "property": "band gap", "method": {"name": "HSE06, without phonons or spin–orbit coupling", "program": "dft", "known_error": "We have no test on such magnets, and in our tests on 44 magnetic insulators of 3d metals HSE06 missed the measured gap by 0.7 eV on average."}, "notes": ["The least direct gap is taken within one spin.", "The remaining notes are on the crystal's structure and ground state.", "r²SCAN can give a metal moments that are too large, or that the real one lacks, and can choose the wrong order."], "caution": "The crystal's structure or ground state is in some doubt; see the notes after the results.", "values": {"band_gap_eV": 0.36, "gap_type": "indirect", "valence_top_at": "Γ", "conduction_bottom_at": "H", "least_direct_gap_eV": 0.45, "least_direct_gap_at": "L", "sizes_of_the_largest_moments_within_atomic_spheres_μB": {"F": 0.17}}, "structure": {"cell": {"a": 6.102, "c": 7.53}, "sites": [["Rb", "1a", 0, 0, 0], ["Rb", "2d", "1/3", "2/3", 0.3405], ["Li", "1b", 0, 0, 0.5], ["Ca", "2d", "1/3", "2/3", 0.8233], ["F", "3e", 0.5, 0, 0], ["F", "6i", 0.159, 0.841, 0.6554]], "relaxed_in": "r²SCAN", "starting_structure": "a calculated one from the Alexandria database"}, "ground_state": {"method": "r²SCAN", "program": "dft", "energy_above_hull_meV_per_atom": 66, "band_gap_eV": 0.0, "magnetic_order": "ferromagnetic", "kind_of_order_is_decided_in_this_method": false}, "notes_on_the_results": {"notes": ["Both edges belong to the minority spin.", "The remaining notes are on the crystal's structure and ground state.", "The magnetic order is undecided, since the lowest states are too close to rank with confidence.", "The ground state's Fermi level lies less than 0.1 eV below a gap of about 7.7 eV, with 1 hole between them for every 15 atoms. The crystal's carriers and moments are those of holes in its anions' p bands. A functional without exact exchange spreads such holes too far, and so can a hybrid on the same symmetric structure. A real crystal would probably trap them, on single anions or in bonds between two, and not be a magnetic metal."]}, "run_times": {"this_property": ["HSE06 single point with band energies, 2 runs (15 atoms, 100 k-points, bands at 7 k-points, spin-polarised): 75 to 84 s each on 16 vCPUs (Intel Xeon)."]}}